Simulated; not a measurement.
{"formula": "Pd12Zn3As", "space_group": "P4/mmm", "property": "orbital make-up of the electronic states", "method": {"name": "r²SCAN, with Löwdin's projections of the states", "program": "our DFT code", "known_error": "In our tests on 61 crystals, our DFT code and VASP agreed within 0.05 eV on a centre and 1 point on a share nine times in ten, but another choice of orbitals often changes a share by 10 to 60% of itself, and typically moves a centre by 0.1 eV, or by 0.3 for an early metal's d and 0.7 for a metal's p."}, "notes": ["Our DFT code projects the states on free atoms' orbitals, made orthogonal by Löwdin's method, and our own script averages over energy, so counts and shares are approximate.", "A shell's centre is the mean energy of the middle 80% of its filled states, over all its element's atoms, and its marks are the means around their 10% and 90% points. Its count includes its share of the bonds, so a formally empty shell has one too.", "In our tests against measurement (in arXiv:1505.05245 and arXiv:2007.11150), r²SCAN put the d states of Zn and Cd 1.6 to 3.2 eV too high.", "Energies are from the Fermi level, and states are counted down to −12 eV, or −17 for Zn 3d, As 4s and As 4p. A shell may have gaps between its marks, so its centre is a mean and needn't be a level. Weight in a distant band can pull a mark far out, and the centre too.", "Densities of states are of both spins, and are converged to about 5%, except beside narrow peaks and in dips. Those at the Fermi level are averaged over about 0.1 eV, so beside a steep edge they take in its tail.", "The rest of the states lies in shells that aren't named, such as most elements' outer s, or in no orbital, as between the atoms. Most metals' empty p shells aren't projected on, so their neighbours' counts and shares take in part of that weight."], "values": {"filled_shells": {"Pd 4d": {"electrons_per_atom": 9.4, "centre_eV": -2.67, "lower_mark_eV": -4.7, "upper_mark_eV": -0.8}, "Zn 3d": {"electrons_per_atom": 10.0, "centre_eV": -6.98, "lower_mark_eV": -7.1, "upper_mark_eV": -6.4}, "As 4s": {"electrons_per_atom": 1.8, "centre_eV": -11.15, "lower_mark_eV": -12.7, "upper_mark_eV": -1.6}, "As 4p": {"electrons_per_atom": 3.2, "centre_eV": -4.91, "lower_mark_eV": -6.5, "upper_mark_eV": -1.5}}, "states_at_the_fermi_level_per_eV_per_atom": 0.88, "mean_states_per_eV_per_atom_in_ranges_from_the_fermi_level": {"−1.5 to 0 eV": 1.29, "−0.3 to 0 eV": 0.98, "0 to 0.3 eV": 0.65, "0 to 1.5 eV": 0.35}, "shares_at_the_fermi_level_percent": {"Pd 4d": 80, "As 4p": 3, "the rest": 16}, "states_at_the_fermi_level_per_eV_per_atom_of_its_element": {"Pd 4d": 0.95, "Zn 3d": 0.015, "As 4s": 0.031, "As 4p": 0.36}}, "structure": {"cell": {"a": 3.869, "c": 15.672}, "sites": [["Pd", "1a", 0, 0, 0], ["Pd", "1b", 0, 0, 0.5], ["Pd", "2g", 0, 0, 0.2488], ["Pd", "4i", 0, 0.5, 0.1238], ["Pd", "4i", 0, 0.5, 0.3731], ["Zn", "1c", 0.5, 0.5, 0], ["Zn", "2h", 0.5, 0.5, 0.2467], ["As", "1d", 0.5, 0.5, 0.5]], "relaxed_in": "r²SCAN", "starting_structure": "a guess, made by putting other elements into a known structure and scaling its cell"}, "ground_state": {"method": "r²SCAN", "program": "our DFT code", "energy_above_hull_meV_per_atom": 80, "magnetic_order": "none"}, "notes_on_the_results": {"notes": ["Within 1.5 eV of the Fermi level the density of states, per eV and atom and averaged over about 0.1 eV, is highest (2.53) at the lower end of that range. Within 1.5 eV of the Fermi level it is lowest (0.22) at +1.45 eV."]}, "run_times": {"this_property": ["Our DFT code, r²SCAN single point with density of states (16 atoms, 243 k-points, 1,445-point k-mesh for the density of states): 24 s on 16 vCPUs (AMD EPYC)."]}}